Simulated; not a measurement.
{"property": "how strain changes a point defect's energies", "host": "orthorhombic NiSi", "formula": "NiSi", "defect": "Y on a site of Ni", "symbol": "Y_Ni", "method": "Plane-wave PAW DFT, in a supercell of 96 sites with 4×4×4 k-points, Methfessel–Paxton smearing of 0.2 eV and the defect's own symmetry, at 0 K and without vibrations, dispersion or spin–orbit coupling. It started on that site and was rattled and relaxed, and no other site was searched. PBEsol relaxed the atoms to 0.005 eV/Å without strain, and to 0.01 at each strain of the series. r²SCAN and RPBE each moved the atoms again, without strain. Each method has its own lattice and elastic constants, and its cutoff's middle is 390 eV in PBEsol, 570 eV in r²SCAN and 390 eV in RPBE. Each relaxed cell was searched for lower electronic states of that symmetry. A strained one starts from the unstrained structure and magnetic order, so another form may come lower under strain. Dipoles come from the stress less the perfect supercell's, averaged over the defect's own symmetry.", "known_error": "On about 4×4×4 k-points the main method (PBEsol, or RPBE in Fe, Co and Ni) missed 63 measured volumes of solutes and vacancies in elemental metals by just over 25% of their mean size on average, with every clear sign right, which narrowly fails a mark that was set beforehand. It was worst in iron and for both vacancies that were checked, whose contractions came out about twice the measured ones. No compound was checked. The series' departures from straight lines depend on the k-mesh, and are unsure.", "definitions": "Strain and stress are positive in tension. The conventional cell's a lies along x and its b in the plane of x and y, and tensors are listed as xx, yy, zz, yz, xz and xy. The elastic dipole is minus the formation energy's slope in the strain, with the atoms' chemical potentials fixed. The relaxation volume is that energy's slope in the pressure, where 1 Å³ is 6.24 meV/GPa. It's the crystal's change of volume at a fixed number of sites. An atom's listed neighbours are only its nearest, and may leave out bonds that are over about a tenth longer. Under biaxial strain the crystal is a film on the named plane with a free face, and under uniaxial stress a bar along the named direction with free sides, both by linear elasticity.", "notes": ["In this host the slopes under biaxial strain or uniaxial stress depend on the k-mesh, and are rough. In four repeats on a finer k-mesh in this host, a slope under biaxial strain or uniaxial stress moved by 12 to 43% of its record's largest.", "In PBEsol a first series tipped the defect into a form that is 0.22 eV lower even without strain, and all its values are for that form."], "host_crystal": {"space_group": "Pnma", "a_b_c_Å": {"PBEsol": [5.099, 3.359, 5.511], "r²SCAN": [5.111, 3.345, 5.568], "RPBE": [5.213, 3.378, 5.667]}, "volume_per_atom_Å3": {"PBEsol": 11.8, "r²SCAN": 11.9, "RPBE": 12.48}, "bulk_modulus_GPa": {"PBEsol": 182, "r²SCAN": 179, "RPBE": 156}, "elastic_constants_in_PBEsol_GPa": {"C11": 294, "C12": 178, "C13": 100, "C22": 244, "C23": 165, "C33": 246, "C44": 119, "C55": 142, "C66": 141}}, "structure_in_PBEsol": {"point_group_within_0.04_Å": "m", "in_words": "One Y has 3 Ni at 2.63 Å and 6 Si at 2.65 to 2.91 Å, and lies 0.65 Å from a site of Ni, which in the perfect crystal has 6 neighbours at a mean 2.33 Å. One Si lies between the sites, with 3 Ni at 2.22 to 2.23 Å, 3 Si at 2.39 to 2.44 Å and 2 Ni at 2.41 Å. A site of Si, which in the perfect crystal has 6 neighbours at a mean 2.33 Å, is empty, with 1 Y at 1.62 Å, 2 Ni at 2.40 Å and 3 Ni at 2.62 Å from its middle.", "nearest_atoms_Å": ["Y 0.71 0.00 1.18", "Si -0.20 0.00 -1.32", "Ni -1.48 1.80 -1.15", "Ni -1.48 -1.80 -1.15", "Ni -1.41 0.00 -3.18", "Si 2.18 0.00 -1.60", "Ni 1.12 1.89 -0.61", "Ni 1.12 -1.89 -0.61", "Si 0.21 1.89 -2.80", "Si 0.21 -1.89 -2.80", "Ni -1.54 0.00 2.54", "Si 0.13 -1.72 3.11", "Si 0.13 1.72 3.11", "Si 2.83 1.80 1.03", "Si 2.83 -1.80 1.03", "Si 1.92 0.00 3.82"]}, "Bader_charges_and_volumes_in_PBEsol": "Y +1.35 e and 13.4 Å³; Si +0.31 e and 11.1 Å³; the perfect host's Ni -0.57 e and 12.2 Å³; the perfect host's Si +0.57 e and 11.4 Å³", "elastic_dipole_eV": {"PBEsol": [18.2, 23.2, 29.9, 0.0, -8.9, 0.0], "r²SCAN": [18.8, 24.0, 30.5, 0.0, -9.6, 0.0], "RPBE": [16.5, 21.5, 27.5, 0.0, -8.7, 0.0]}, "relaxation_volume_Å3": {"PBEsol": 21.8, "r²SCAN": 22.6, "RPBE": 23.1}, "slopes_of_the_formation_energy": {"meV_per_%_of_biaxial_strain": {"(0 0 1)": {"PBEsol": -91, "r²SCAN": -127, "RPBE": -105}}, "meV_per_%_of_strain_under_uniaxial_stress": {"[1 0 0]": {"PBEsol": -34, "r²SCAN": -31, "RPBE": -20}}}, "agreement_of_the_methods": "Each of the defect's volumes and slopes has 3 methods. Of the 3 that aren't close to zero, they agree on every sign, and their range is a median 29% of the largest size.", "series_in_PBEsol": {"hydrostatic_pressure": {"volume_change_%": [-1.5, 0.0, 1.5], "pressure_GPa": [2.82, 0.0, -2.63], "defect": {"change_in_formation_energy_meV": [376, 0, -364], "mean_distance_from_Y_to_its_3_nearest_Ni_Å": [2.616, 2.631, 2.647]}}, "biaxial_strain_on_(0 0 1)": {"strain_%": [-2.0, -1.0, 0.0, 1.0, 2.0], "stress_GPa": [-6.68, -3.2, 0.0, 2.91, 5.59], "volume_change_per_unit_strain": 0.92, "defect": {"change_in_formation_energy_meV": [110, 72, 0, -108, -240], "mean_distance_from_Y_to_its_3_nearest_Ni_Å": [2.625, 2.628, 2.631, 2.637, 2.645]}}, "uniaxial_stress_along_[1 0 0]": {"strain_%": [-1.0, 0.0, 1.0], "stress_GPa": [-1.74, 0.0, 1.46], "volume_change_per_unit_strain": 0.32, "defect": {"change_in_formation_energy_meV": [34, 0, -35], "mean_distance_from_Y_to_its_3_nearest_Ni_Å": [2.627, 2.631, 2.636]}}}, "run_times": ["PBEsol relaxation, in the DFT code (96 atoms): 25 s on 32 vCPUs (AMD EPYC).", "PBEsol relaxation and search for lower states of the perfect supercell, in the DFT code (96 atoms): 40 s on 32 vCPUs (AMD EPYC).", "PBEsol relaxation and search for lower states, in the DFT code, 2 runs (96 atoms): 190 to 450 s each on 32 vCPUs (AMD EPYC, Intel Xeon).", "PBEsol relaxations and searches for lower states under strain of the perfect supercell, in the DFT code, 3 runs (96 atoms): 86 to 167 s each on 32 vCPUs (AMD EPYC).", "PBEsol relaxations and searches for lower states under strain, in the DFT code, 6 runs (96 atoms): 234 to 1,148 s each on 32 vCPUs (AMD EPYC, Intel Xeon).", "r²SCAN relaxation and search for lower states of the perfect supercell, in the DFT code (96 atoms): 93 s on 32 vCPUs (AMD EPYC).", "r²SCAN relaxation and search for lower states, in the DFT code (96 atoms): 339 s on 32 vCPUs (AMD EPYC).", "RPBE relaxation and search for lower states of the perfect supercell, in the DFT code (96 atoms): 44 s on 32 vCPUs (AMD EPYC).", "RPBE relaxation and search for lower states, in the DFT code (96 atoms): 161 s on 32 vCPUs (AMD EPYC)."]}